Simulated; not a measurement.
{"formula": "Ca2AgGa3Al4", "space_group": "P-4m2", "property": "Bader charges", "method": {"name": "r²SCAN, with Bader's analysis of the density", "program": "our DFT code", "known_error": "In our tests on over 100 crystals, our DFT code's and VASP's mean charges of an element differed by 0.01 e in the median, and by about 0.3 e at most, in perchlorates, where our DFT code's match a calculation with all the electrons."}, "notes": ["Sites are numbered by element in the order of the structure's list, and are given only where an element's atoms differ by 0.05 e or more.", "A Bader charge is not an oxidation state: in a salt it's usually smaller, and in an alloy it also counts how the atoms share the space.", "Our own script averages the atoms' charges, and gives any maximum of the density on a bond between two like atoms of a non-metal or metalloid to those atoms.", "Electrons between the atoms, as in an electride, count as an atom's unless the density has a maximum there."], "values": {"mean_charges_e": {"Ca": 1.38, "Ag": -1.37, "Ga": -1.87, "Al": 1.05}, "charges_of_unlike_sites_e": {"Ga1": -1.15, "Ga2": -2.22}, "mean_basin_volumes_Å3": {"Ca": 14.7, "Ag": 26.8, "Ga": 30.0, "Al": 13.3}}, "structure": {"cell": {"a": 4.242, "c": 11.092}, "sites": [["Ca", "2g", 0, 0.5, 0.2474], ["Ag", "1a", 0, 0, 0], ["Ga", "1b", 0.5, 0.5, 0], ["Ga", "2g", 0, 0.5, 0.6394], ["Al", "1c", 0.5, 0.5, 0.5], ["Al", "1d", 0, 0, 0.5], ["Al", "2g", 0, 0.5, 0.865]], "relaxed_in": "r²SCAN", "starting_structure": "a calculated one from the Alexandria database"}, "ground_state": {"method": "r²SCAN", "program": "our DFT code", "energy_above_hull_meV_per_atom": 24, "magnetic_order": "none"}, "run_times": {"this_property": ["Our DFT code, r²SCAN single point with Bader charges (10 atoms, 432 k-points): 42 s on 4 vCPUs (AMD EPYC)."]}}